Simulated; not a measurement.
{"formula": "Na2MgHfS4", "space_group": "P2/m", "property": "effective masses", "method": {"name": "r²SCAN without spin–orbit coupling or phonons, as the bare bands' conductivity masses, averaged over each edge's carriers at 300 K", "program": "The DFT code and BoltzTraP2 26.3.1", "known_error": "In our tests against HSE06 with spin–orbit coupling, r²SCAN's mean masses were 8% off for the electrons of 12 semiconductors and 13% off for the holes of nine, which were mostly too light."}, "notes": ["A carrier's mass is the harmonic mean over directions.", "The distance to the next band is the least at one k-point, among the states within 0.1 eV of the edge.", "The remaining notes are on the crystal's structure and ground state.", "The gap in r²SCAN is typically 20 to 30% too narrow, by our tests."], "values": {"electron_mass_mₑ": 0.61, "electron_masses_by_direction_mₑ": {"along b": 0.26, "along [101]": 0.94, "at 4° from [10−1]": 20}, "electron_density_of_states_mass_mₑ": 1.4, "effective_density_of_conduction_states_at_300_K_per_cm3": 3.9e+19, "conduction_bottom_at": "Γ", "distance_to_the_next_conduction_band_eV": 1.62, "hole_mass_mₑ": 1.2, "hole_masses_by_direction_mₑ": {"along b": 0.67, "along a": 1.1, "normal to the ab plane": 6.6}, "hole_density_of_states_mass_mₑ": 2.6, "effective_density_of_valence_states_at_300_K_per_cm3": 1.1e+20, "valence_top_at": "Γ", "distance_to_the_next_valence_band_eV": 0.01}, "structure": {"cell": {"a": 6.492, "b": 3.747, "c": 6.9, "beta": 108.17}, "sites": [["Na", "1a", 0, 0, 0], ["Na", "1e", 0.5, 0.5, 0], ["Mg", "1f", 0, 0.5, 0.5], ["Hf", "1g", 0.5, 0, 0.5], ["S", "2m", 0.2456, 0, 0.7138], ["S", "2n", 0.2679, 0.5, 0.2811]], "relaxed_in": "r²SCAN", "starting_structure": "a calculated one from the Alexandria database"}, "ground_state": {"method": "r²SCAN", "program": "dft", "energy_above_hull_meV_per_atom": 10, "magnetic_order": "none"}, "run_times": {"this_property": ["r²SCAN single point with band energies (8 atoms, 54 k-points, bands at 100 k-points): 16 s on 4 vCPUs (Intel Xeon).", "r²SCAN single point with band energies, 4 runs (8 atoms, 54 k-points): from 6 s (bands at 320 k-points) to 10 s (bands at 258 k-points) on 16 vCPUs (Intel Xeon), summing to 32 s.", "BoltzTraP2, band interpolation and Boltzmann transport (8 atoms, 4 bands, 611 irreducible k-points): 6 s on 4 vCPUs (AMD EPYC).", "Together these used 10 vCPU-minutes."]}}